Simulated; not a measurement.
{"formula": "Rb2AgVBr6", "space_group": "C2/m", "property": "Bader charges", "method": {"name": "r²SCAN+U+rVV10 (U = 1 eV on V), with Bader's analysis of the density", "program": "our DFT code", "known_error": "In our tests on over 100 crystals, our DFT code's and VASP's mean charges of an element differed by 0.01 e in the median, and by about 0.3 e at most, in perchlorates, where our DFT code's match a calculation with all the electrons."}, "notes": ["A Bader charge is not an oxidation state: in a salt it's usually smaller, and in an alloy it also counts how the atoms share the space.", "Our own script averages the atoms' charges, and gives any maximum of the density on a bond between two like atoms of a non-metal or metalloid to those atoms.", "The remaining notes are on the crystal's structure and ground state.", "In our tests on five chlorides and bromides, the gap in r²SCAN with a U was up to 1.5 eV too narrow.", "r²SCAN+U+rVV10 can choose the wrong magnetic order, or give one to a crystal that really has none.", "With a U, an order of the d orbitals can distort a crystal far more than it really does."], "caution": "The crystal's structure or ground state is in some doubt; see the notes after the results.", "structure": {"cell": {"a": 12.519, "b": 7.359, "c": 6.788, "beta": 99.75}, "sites": [["Rb", "4i", 0.3316, 0, 0.2529], ["Ag", "2a", 0, 0, 0], ["V", "2c", 0, 0, 0.5], ["Br", "4i", 0.1681, 0, 0.783], ["Br", "8j", 0.0869, 0.246, 0.3133]], "relaxed_in": "r²SCAN+U+rVV10 (U = 1 eV on V)", "starting_structure": "a calculated one, made by putting other elements into a structure from the Materials Project or the Crystallography Open Database and relaxing it with the learned potential PET-OMat"}, "values": {"mean_charges_e": {"Rb": 0.87, "Ag": 0.51, "V": 1.63, "Br": -0.65}, "mean_basin_volumes_Å3": {"Rb": 29.2, "Ag": 19.8, "V": 10.3, "Br": 36.2}}, "ground_state": {"method": "r²SCAN+U+rVV10", "program": "our DFT code", "energy_above_hull_meV_per_atom": 12, "magnetic_order": "antiferromagnetic", "kind_of_order_is_decided_in_this_method": false}, "notes_on_the_results": {"notes": ["The remaining notes are on the crystal's structure and ground state.", "The crystal's relaxation began in space group P-3m1 with 10 atoms in the primitive cell, and didn't keep that symmetry.", "The magnetic order is undecided, since the lowest states are too close to rank with confidence."]}, "run_times": {"this_property": ["Our DFT code, r²SCAN+U+rVV10 single point with Bader charges (20 atoms, 72 k-points, spin-polarised): 80 s on 16 vCPUs (Intel Xeon)."]}}